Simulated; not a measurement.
{"formula": "LaCrO4F", "space_group": "C2/m", "property": "band gap", "method": {"name": "HSE06, without phonons or spin–orbit coupling, but for the values that name the coupling", "program": "dft", "known_error": "We have no test on chromates, and in our tests on 35 oxides of other early transition metals with wide gaps, HSE06 lay 1.0 eV above the measured edge of absorption on average."}, "notes": ["The chromate ion also absorbs light below this gap, by an excitation within the ion, so the gap is no edge of absorption.", "HSE06's band edges were sought on its k-mesh, at points where the ground state's bands lie at or near their edges, and where its own levels pointed to a narrower gap. So a place that symmetry doesn't fix is usually taken from those bands, and is only rough.", "Coordinates of k are in the reciprocal axes of the conventional cell."], "structure": {"cell": {"a": 9.656, "b": 7.538, "c": 6.864, "beta": 105.72}, "sites": [["La", "4i", 0.2074, 0, 0.1159], ["Cr", "4i", 0.3517, 0, 0.7281], ["O", "4i", 0.2624, 0, 0.4926], ["O", "4i", 0.4778, 0, 0.2511], ["O", "8j", 0.1924, 0.3269, 0.1502], ["F", "4i", 0.0183, 0, 0.8203]], "relaxed_in": "r²SCAN", "starting_structure": "a calculated one from the Alexandria database"}, "values": {"band_gap_eV": 3.94, "gap_type": "indirect", "valence_top_at": "Γ", "conduction_bottom_at": "zone-boundary point k = (0, 0, 0.5)", "least_direct_gap_eV": 4.12, "least_direct_gap_at": "near k = (0.02, 0, 0.28)", "band_gap_with_spin_orbit_eV": 3.94}, "ground_state": {"method": "r²SCAN", "program": "dft", "energy_above_hull_meV_per_atom": 11, "band_gap_eV": 2.81, "magnetic_order": "none"}, "notes_on_the_results": {"notes": ["Spin–orbit coupling doesn't change the gap in r²SCAN on this structure, and so is taken not to change HSE06's."]}, "run_times": {"this_property": ["HSE06 single point with band energies (14 atoms, 45 k-points, bands at 6 k-points): 22 s on 16 vCPUs (AMD EPYC).", "r²SCAN+SOC single point with band energies (14 atoms, 45 k-points, with a search for the band edges over many further k-points): 22 s on 16 vCPUs (AMD EPYC).", "Together these used 12 vCPU-minutes.", "Of these, the runs added for a study of the band edges with spin–orbit coupling (methods run: r²SCAN+SOC) used 5.9 vCPU-minutes.", "A calculation may also rest on runs that weren't added for it."]}}